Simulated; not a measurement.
{"formula": "Ce2O2Te", "space_group": "I4/mmm", "property": "lattice thermal conductivity", "of": {"temperature_K": 600}, "method": {"name": "the phonons' Boltzmann equation with three-phonon, four-phonon and isotope scattering but none by spins, and wave-like tunnelling between branches, on forces from r²SCAN", "program": "The DFT code, phono3py 4.13 and FourPhonon 1.3, with our own scripts for the force constants", "known_error": "Our test against measurement left out runs that failed such a check."}, "notes": ["Wavevectors q are in the reciprocal axes of the conventional cell.", "The values leave out spin–orbit coupling.", "The remaining notes are on the crystal's structure and ground state.", "r²SCAN leaves the 4f electron of trivalent Ce at the Fermi level, which can make an insulator a metal. A partly filled 4f shell has several states in r²SCAN, and a calculation can end in one that is up to 0.1 eV per atom above the lowest.", "Beside the open 4f shell of trivalent Ce, Eu or Yb, the gap in r²SCAN usually opens at the 4f levels, and was 4 to 8 times too narrow in our tests on five oxides.", "r²SCAN can choose the wrong magnetic order, or give one to a crystal that really has none."], "caution": "Some of these results are doubtful; see the notes after them.", "values": {"conductivity_W_per_m_K": null}, "structure": {"cell": {"a": 4.079, "c": 12.968}, "sites": [["Ce", "4e", 0, 0, 0.3414], ["O", "4d", 0, 0.5, 0.25], ["Te", "2a", 0, 0, 0]], "relaxed_in": "r²SCAN", "starting_structure": "a measured one from the Crystallography Open Database"}, "ground_state": {"method": "r²SCAN", "program": "dft", "energy_above_hull_meV_per_atom": 0, "magnetic_order": "ferromagnetic", "kind_of_order_is_decided_in_this_method": false}, "notes_on_the_results": {"notes": ["The conductivity isn't settled, since the fitted force constants miss the cubic forces by 26.2%, where the limit is 25%. That is a failure of the fit, which in a magnet or a metal can come of the electrons changing their state as the atoms move.", "The solution itself came to 2.07 W/(m K), as a mean over directions. That and the figures below may be far off, and count as no values. The force constants were fitted to the forces in 62 randomly displaced supercells, without the long-range forces of Born charges, for which the crystal's gap in r²SCAN is too narrow.", "By direction, the solution came to 2.64 W/(m K) in the plane of a and b, and 0.93 along c.", "The forces are those of the ferromagnetic state that was calculated, at 0 K. Its spins then have less symmetry than the crystal, so the fit averages the force constants over their domains, and misses the harmonic forces by 4.4%. Heat that the spins carry is left out, and so is their scattering of phonons. That scattering would lower the lattice's part, above all where the spins are disordered. In our test at 300 K, MnF₂, MnO and MnTe, and NiO and Fe₂O₃ with a U, came out at 0.7 to 1.4 times their measured conductivities, but Cr₂O₃ at 3.4 times.", "The heat capacity is 1.87 MJ/(m³ K). In displacements as large as classical thermal motion's, the cubic forces are 22% of the harmonic ones. The strongest bonds set that figure, which says little of a loosely held atom. Over all the modes, most of which carry little heat, the phonons' widths are on average 7.0% of their frequencies. Four-phonon collisions make 23% of the scattering of those that carry the heat.", "Half of the heat is carried by phonons below 64 cm⁻¹, and nine tenths below 330, in a spectrum that reaches 498 and whose widest gap runs from 195 to 232. Half is carried by free paths of over 4.8 nm, in modes that hold 4.9% of the heat capacity. Half is carried by phonons that are faster than 2.2 km/s, and half by those that live longer than 2.7 ps. These medians follow whichever modes still carry the heat, so more scattering can raise them. Those figures are of the mean over directions. In the worst one, half of the heat is carried by modes that hold 0.29% of the heat capacity, and the carriers' velocities have a median component that way of 1.7 km/s, and their lifetimes a median of 6.9 ps. In the best, those are 4.2%, 1.8 km/s and 2.3 ps.", "By frequency, in steps of 50 cm⁻¹ from zero, the shares of the heat are 38, 34, 7, 2, 0, 4, 8 and 3%, with 4% above 400. By branch, counted from the lowest at each wavevector, the first 6 carry 16, 23, 22, 5, 4 and 3%, and the other 9 together 27%.", "These are the 8 modes with the largest shares of the heat on this mesh of 2,890 wavevectors, each with its number of equivalent wavevectors, its frequency, speed and lifetime, and their joint share: branch 3 at q = (1/17, 0, 0), ×4, 22 cm⁻¹, 4.5 km/s, 40 ps, 4.3%; branch 1 at q = (1/17, 0, 1/5), ×8, 15 cm⁻¹, 2.2 km/s, 56 ps, 2.6%; branch 3 at q = (0, 0, 1/5), ×2, 19 cm⁻¹, 3.7 km/s, 47 ps, 1.9%; branch 2 at q = (1/17, 0, 0), ×4, 14 cm⁻¹, 2.8 km/s, 34 ps, 1.5%; branch 3 at q = (1/17, 1/17, 0), ×4, 30 cm⁻¹, 4.2 km/s, 15 ps, 1.2%; branch 2 at q = (1/17, 1/17, 0), ×4, 20 cm⁻¹, 2.7 km/s, 33 ps, 1.1%; branch 3 at q = (2/17, 1/17, 1/5), ×16, 48 cm⁻¹, 3.4 km/s, 6.2 ps, 1.0%; branch 3 at q = (2/17, 0, 1/5), ×8, 45 cm⁻¹, 3.9 km/s, 7.9 ps, 0.9%. The modes nearest Γ also stand for the longer waves that the mesh misses, so their shares, and those of the lowest frequencies, depend on the mesh. The four-phonon rates are sampled at random, so the lifetime and share of a mode that is scattered mostly that way can be far off.", "It would be 38% higher without four-phonon scattering, the same with one isotope of each element, and 5% lower by relaxation times, which treat every collision as resisting the flow. Tunnelling between modes gives 10% of it, or 0.20 W/(m K), which is left out of the shares of the heat above. Our own correction for the longest sound waves, which phono3py's mesh samples poorly, gives 6% of the conductivity. In grains of 100 nm, whose walls scatter every phonon, it is 1.81 W/(m K), or 87% as much. That includes 0.20 W/(m K) of tunnelling, which was calculated again with the walls' scattering added to the modes' widths. Of the heat in those grains, tunnelling aside, half is carried below 73 cm⁻¹ and nine tenths below 339, and the lowest three branches carry 55%. With tunnelling, the conductivity within such a grain is 2.35 W/(m K) along a, 2.35 along b and 0.72 along c. Tunnelling isn't calculated again for the mean values without four-phonon scattering and with one isotope of each element, but is held at 0.20 W/(m K).", "By the fitted force constants, the lowest optical mode at Γ is 66 cm⁻¹, moving the atoms mostly perpendicular to c, with 70% of its kinetic energy on Te and 30% on Ce; and the lowest mode of the waves that double the cell, at the zone-boundary point q = (0, 0, 1), is 20 cm⁻¹, moving the atoms mostly perpendicular to c, with 95% of its kinetic energy on Ce. Under 40 cm⁻¹ the fit can be off by tens of cm⁻¹, and can hide a weak instability. A mode can be low because its atoms are heavy, so these shares needn't show which atom is held most loosely.", "At 600 K its phonons are strongly damped. Heat then also shifts their frequencies, which is left out, and can change the value by a third or more.", "Its harmonic spectrum, by frozen waves, isn't settled, since shifts of the atoms by about 0.003 Å changed the energy or the moments by more than harmonic forces allow. So its stability isn't known, and the same may have spoilt the numbers here.", "The remaining notes are on the crystal's structure and ground state.", "A distortion to a lower symmetry strains the crystal by up to 0.6% and shifts atoms by up to 0.03 Å, which is averaged out in the structure that is given."]}, "run_times": {"this_property": ["Drawing of randomly displaced supercells: 1 s on 4 vCPUs (AMD EPYC).", "r²SCAN single point, 66 runs (spin-polarised): from 2.0 min (30 atoms, 3×3×3 k-mesh) to 26 min (50 atoms, 60 k-points) on 16 vCPUs (AMD EPYC), summing to 12 h.", "phono3py and FourPhonon, phonon Boltzmann transport with three-phonon scattering and randomly sampled four-phonon processes, after a fit of force constants to given forces (5 atoms, 2,890 three-phonon q-points): 3.0 min on 16 vCPUs (AMD EPYC).", "Together these used 199 vCPU-hours."]}}